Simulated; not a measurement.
{"material": "amorphous Si₅₂B₄₈ oxynitride with 37% N", "family": "silicate glasses and oxynitrides", "design": {"base": "Si", "second": "B", "second_percent": 48, "third": null, "third_percent": 0, "fourth": null, "fourth_percent": 0, "nitrogen": 37}, "nominal_atomic_percent": {"B": 19.31, "N": 22.11, "O": 37.65, "Si": 20.92}, "method": "One cell of this glass, which learned potentials quenched from the melt and DFT then relaxed. One cell's values scatter about the glass's. Springs kept the hot anions from pairing. So fast a quench leaves more disorder than a real glass has, and the composition may really crystallise or unmix. VASP then calculated the cells in r²SCAN+rVV10 at one k-point, without spin. A cell counts as relaxed if no force is over 0.15 eV/Å. A learned potential proposes how the ions follow a strain or a field, and directions in which it slides are pinned. That can leave one cell's modulus a fifth too high. The moduli are Voigt's averages, an upper bound. Neighbours are counted within 1.32 times the cation's usual distance to its three nearest anions, and their means are over the cations. The mean bond length averages each kind of bond's median. The formation energy is from the elements' crystals and molecules, whose runs had their own cutoff and k-meshes, with no correction. The electrons' responses are plain r²SCAN's. The spectrum is of independent electrons on a finer mesh, with the empty bands raised by HSE06's shift. Tauc's line is fitted where α is 30,000 to 200,000 per cm, and no gap is given where it ends well below the cells' lowest transitions. The index is at 633 nm, from ε∞ in a finite field, with that spectrum's dispersion.", "check_against_measurements": {"summary": "Against measurements on dense films and bulk glasses of oxides and oxynitrides, this method's mean error, and its root-mean-square error in a change, were: density 1% low and 5% (45 cases); Young's modulus 18% low and 21% (29 cases); index 1% high and 3% (34 cases); dielectric constant κ 3% low and 37% (76 cases); Tauc gap 13% low and 23% (31 cases, and 1 with no value). Over amorphous materials of all sorts, they were 1% high and 2% for 50 bond lengths, and 1% high and 13% for 53 coordination numbers. No formation energy or thermal conductivity was compared.", "properties": {"density": {"bar": "met", "least_change_taken_as_resolved": "12%"}, "Young's modulus": {"bar": "missed, with an error in a change of 21% (23% among films), against a bar of 11% and 64% for predicting no change", "least_change_taken_as_resolved": "26%"}, "refractive index": {"bar": "missed, with an error in a change of 4.1% among films, against a bar of 3.5% and 19% for predicting no change", "least_change_taken_as_resolved": "7%"}, "dielectric constant κ": {"bar": "missed, with an error in a change of 37% (45% among films), against a bar of 15% and 90% for predicting no change", "least_change_taken_as_resolved": "57%"}, "Tauc gap": {"bar": "missed, with an error in a change of 23%, against a bar of 9% and 39% for predicting no change", "least_change_taken_as_resolved": "26%"}, "mean bond length": {"bar": "missed, with an error in a change of 2.7% among films, against a bar of 2% and 22% for predicting no change", "least_change_taken_as_resolved": "4%"}, "mean coordination number": {"bar": "missed, with an error in a change of 13% (15% among films), against a bar of 10% and 69% for predicting no change", "least_change_taken_as_resolved": "17%"}}}, "caution": "Some of these results are doubtful; see the notes after them.", "atoms_in_the_cell": {"B": 20, "N": 22, "O": 37, "Si": 20}, "density_g_per_cm3": 2.02, "youngs_modulus_gpa": 61.451, "mean_coordination": 3.425, "mean_bond_length_angstrom": 1.564, "formation_energy_ev_per_atom": -1.939, "static_dielectric_constant": 4.138, "refractive_index": 1.583, "tauc_gap_ev": 5.452, "bulk_modulus_gpa": 42.777, "shear_modulus_gpa": 24.374, "electronic_dielectric_constant": 2.457, "hse06_gap_between_levels_at_gamma_ev": 3.15, "failures": [], "structure_from_the_learned_potential": {"cubic_cell_side_angstrom": 11.068, "positions_angstrom": {"B": [[7.556, 10.393, 1.46], [9.745, 7.55, 9.945], [5.2, 4.801, 2.74], [11.042, 1.106, 3.495], [2.559, 8.426, 6.302], [1.256, 9.089, 8.132], [5.707, 7.06, 2.091], [3.49, 8.686, 8.486], [6.217, 9.339, 3.1], [9.618, 0.414, 8.38], [2.67, 5.667, 10.613], [7.11, 4.984, 8.662], [8.368, 6.741, 5.013], [7.269, 7.185, 9.381], [2.442, 8.227, 3.566], [6.869, 1.994, 5.278], [4.461, 1.481, 4.574], [7.159, 2.994, 7.474], [5.71, 8.761, 8.579], [4.094, 10.302, 10.21]], "N": [[8.024, 5.598, 7.74], [6.615, 7.923, 8.106], [6.696, 5.89, 9.661], [3.454, 2.495, 4.267], [8.304, 2.058, 4.964], [10.292, 6.559, 9.114], [3.766, 0.21, 4.585], [4.664, 9.362, 9.16], [5.894, 1.549, 4.343], [5.056, 6.251, 3.059], [2.895, 8.491, 4.94], [2.996, 0.099, 9.804], [10.992, 5.065, 7.396], [1.004, 0.764, 4.164], [8.32, 7.894, 9.951], [6.749, 10.594, 2.556], [8.297, 10.305, 0.447], [2.243, 8.632, 9.122], [3.225, 9.186, 2.763], [6.877, 6.579, 5.333], [2.267, 5.824, 0.832], [9.026, 7.225, 6.252]], "O": [[7.625, 2.069, 2.333], [1.038, 1.683, 10.988], [10.748, 2.726, 6.017], [11.054, 5.582, 2.289], [4.325, 5.036, 5.308], [1.729, 2.353, 8.843], [2.296, 4.831, 3.443], [10.838, 3.889, 9.841], [8.962, 10.41, 8.914], [1.301, 8.729, 6.824], [9.178, 3.983, 3.118], [4.413, 4.047, 1.962], [6.551, 3.765, 8.418], [9.987, 1.483, 2.875], [2.773, 0.676, 2.101], [6.361, 8.258, 2.306], [0.583, 10.139, 8.756], [6.132, 4.328, 3.663], [4.022, 5.616, 10.174], [10.177, 1.39, 9.174], [1.618, 9.853, 0.567], [5.795, 6.596, 0.824], [1.985, 4.044, 5.921], [1.848, 5.533, 9.461], [8.919, 6.456, 3.814], [9.533, 0.581, 7.016], [3.637, 2.56, 10.864], [6.399, 2.365, 6.524], [10.843, 5.048, 4.834], [5.31, 1.605, 1.54], [10.373, 8.666, 10.493], [8.513, 2.896, 7.477], [5.57, 9.3, 4.303], [4.279, 10.079, 0.46], [3.645, 8.314, 7.184], [5.876, 3.899, 0.029], [1.61, 7.298, 3.135]], "Si": [[2.489, 1.699, 10.16], [2.552, 1.091, 3.71], [5.649, 5.673, 4.564], [0.396, 4.194, 6.045], [0.276, 2.37, 9.676], [3.979, 9.646, 4.263], [8.943, 9.505, 10.253], [1.688, 10.002, 10.024], [3.046, 4.135, 4.69], [7.413, 6.955, 6.9], [1.628, 5.859, 2.306], [9.335, 2.047, 6.35], [6.334, 1.204, 2.73], [2.934, 10.234, 1.493], [5.491, 5.47, 10.772], [0.341, 5.24, 9.08], [8.767, 2.477, 3.367], [9.661, 6.13, 7.52], [4.812, 2.967, 0.817], [10.04, 5.3, 3.474]]}}, "structure_relaxed_by_dft": {"cubic_cell_side_angstrom": 11.133, "positions_angstrom": {"B": [[7.559, 10.457, 1.401], [9.757, 7.57, 9.996], [5.235, 4.839, 2.741], [11.125, 1.051, 3.517], [2.625, 8.513, 6.363], [1.303, 9.149, 8.206], [5.735, 7.117, 2.072], [3.539, 8.727, 8.578], [6.241, 9.413, 3.067], [9.686, 0.403, 8.417], [2.654, 5.747, 10.717], [7.117, 5.006, 8.713], [8.398, 6.73, 5.038], [7.283, 7.216, 9.419], [2.49, 8.289, 3.624], [6.92, 2.006, 5.282], [4.52, 1.514, 4.585], [7.191, 3.011, 7.495], [5.751, 8.82, 8.62], [4.141, 10.374, 10.298]], "N": [[8.041, 5.634, 7.799], [6.647, 7.971, 8.134], [6.676, 5.932, 9.683], [3.498, 2.529, 4.296], [8.362, 2.08, 4.991], [10.298, 6.557, 9.177], [3.814, 0.24, 4.619], [4.715, 9.403, 9.256], [5.954, 1.566, 4.334], [5.119, 6.298, 3.048], [2.963, 8.568, 4.997], [3.037, 0.099, 9.867], [11.054, 5.086, 7.458], [1.044, 0.798, 4.194], [8.331, 7.934, 9.996], [6.752, 10.667, 2.502], [8.34, 10.387, 0.406], [2.285, 8.698, 9.199], [3.237, 9.266, 2.807], [6.889, 6.608, 5.367], [2.289, 5.932, 0.879], [9.055, 7.215, 6.279]], "O": [[7.698, 2.07, 2.343], [1.044, 1.653, 11.026], [10.812, 2.735, 6.082], [11.129, 5.664, 2.356], [4.316, 5.101, 5.312], [1.749, 2.366, 8.897], [2.291, 4.843, 3.458], [10.899, 3.88, 9.895], [9.052, 10.452, 8.957], [1.365, 8.814, 6.888], [9.372, 3.902, 3.11], [4.435, 4.088, 1.969], [6.58, 3.774, 8.452], [10.019, 1.344, 2.936], [2.817, 0.684, 2.143], [6.396, 8.319, 2.286], [0.62, 10.205, 8.838], [6.146, 4.359, 3.694], [3.998, 5.698, 10.238], [10.26, 1.387, 9.193], [1.647, 9.936, 0.584], [5.81, 6.659, 0.795], [1.986, 4.064, 5.939], [1.798, 5.575, 9.589], [8.923, 6.366, 3.848], [9.568, 0.591, 7.054], [3.63, 2.579, 10.947], [6.44, 2.368, 6.537], [10.88, 5.056, 4.9], [5.364, 1.666, 1.525], [10.405, 8.686, 10.549], [8.55, 2.924, 7.498], [5.611, 9.382, 4.282], [4.302, 10.157, 0.49], [3.702, 8.395, 7.259], [5.856, 3.957, 11.129], [1.666, 7.337, 3.224]], "Si": [[2.513, 1.694, 10.212], [2.593, 1.117, 3.751], [5.656, 5.725, 4.577], [0.396, 4.209, 6.103], [0.287, 2.364, 9.719], [4.019, 9.736, 4.293], [8.982, 9.541, 10.299], [1.729, 10.067, 10.101], [3.054, 4.163, 4.709], [7.438, 6.985, 6.931], [1.647, 5.923, 2.352], [9.386, 2.063, 6.388], [6.379, 1.224, 2.711], [2.959, 10.306, 1.525], [5.48, 5.536, 10.81], [0.309, 5.261, 9.156], [8.854, 2.43, 3.384], [9.687, 6.126, 7.572], [4.818, 3.017, 0.812], [10.114, 5.282, 3.513]]}}, "notes_on_the_results": {"known_limit": "Over the 6 cells of amorphous Si₅₂B₄₈ oxynitride with 37% N, 17 of the 116 B atoms have only two neighbours. The learned potential's fast quench often leaves such atoms, so boron's coordination here, and the properties that depend on it, needn't be a real glass's."}, "run_times": ["melt and quench on the learned potential PET-MAD-S 1.6 (with VASP's single points, to correct its pressure), 6 runs (97 to 102 atoms): 5,414 to 8,262 s each on 4 vCPUs (AMD EPYC).", "r²SCAN+rVV10 relaxation in VASP, 6 runs (97 to 102 atoms): 357 to 521 s each on 16 vCPUs (AMD EPYC).", "r²SCAN response to a field in VASP, 4 runs (97 to 102 atoms): 1,184 to 1,527 s each on 16 vCPUs (AMD EPYC).", "r²SCAN+rVV10 force constants in VASP, 4 runs (97 to 102 atoms): 342 to 993 s each on 16 vCPUs (AMD EPYC).", "r²SCAN+rVV10 elastic constants in VASP, 6 runs (97 to 102 atoms): 545 to 1,250 s each on 16 vCPUs (AMD EPYC).", "HSE06 levels in VASP, 4 runs (97 to 102 atoms): 117 to 247 s each on 16 vCPUs (AMD EPYC).", "r²SCAN optical spectrum in VASP, 4 runs (97 to 102 atoms): 336 to 519 s each on 16 vCPUs (AMD EPYC).", "r²SCAN response to a field in VASP (again, by damped steps, as the Born charges had missed their sum rule), 3 runs (99 to 102 atoms): 1,108 to 2,759 s each on 16 vCPUs (AMD EPYC, Intel Xeon)."]}